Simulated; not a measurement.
{"formula": "Ce3Pt3InSn2", "space_group": "Amm2", "property": "magnetic ground state among collinear orders", "method": {"name": "r²SCAN", "program": "dft", "known_error": "On compounds of Ce, Yb and the actinides in our tests, it told rightly whether a magnet has a net moment or is an antiferromagnet in 29 of 41, and gave moments to 30 of 43 that have no magnetic order. Its competing phases and elements may have used any of our builds. Put on one zero, their energies agreed within 0.13 meV per atom in nine of ten, but about one magnetic run in fifty ended in another state."}, "notes": ["The moments are spins alone, and a site's is that within a sphere whose radius is about 0.4 of its atom's shortest bond.", "A label such as Ce1 counts that element's sites, in the structure's order.", "The values with spin–orbit coupling rest on a further run, with no atom moved and the spins started along c. All the others leave it out. A small change in Ce's spin doesn't show that the coupling matters little.", "r²SCAN leaves the 4f electron of trivalent Ce at the Fermi level, which can make an insulator a metal. A partly filled 4f shell has several states in r²SCAN, and a calculation can end in one that is up to 0.1 eV per atom above the lowest.", "r²SCAN can give a metal moments that are too large, or that the real one lacks, and can choose the wrong order.", "The moment on Ce is the spin alone, without the orbital moment, which opposes the spin and is usually larger."], "caution": "Some of these results are doubtful; see the notes after them.", "values": {"magnetic_order": "antiferromagnetic", "kind_of_order_is_decided_in_this_method": false, "net_moment_μB_per_formula_unit": 0.0, "site_moments_μB": {"Ce1": [0.92, -0.92], "Ce2": [0.94, -0.94]}, "with_spin_orbit": {"sizes_of_spin_moments_μB": {"Ce": 0.91}}, "without_it_on_the_same_k_points": {"sizes_of_spin_moments_μB": {"Ce": 0.94}}, "list_of_orders": [{"order": "the ground state's order (spins opposed in none of the Ce1–Ce2 pairs at 3.94 Å, all of the Ce2–Ce2 pairs at 3.97 Å, all of the Ce1–Ce2 pairs at 3.97 Å and all of the Ce1–Ce1 pairs at 4.16 Å)", "energy_meV_per_magnetic_atom": -1.6}, {"order": "spins opposed in none of the Ce1–Ce2 pairs at 3.94 Å, none of the Ce2–Ce2 pairs at 3.97 Å, none of the Ce1–Ce2 pairs at 3.97 Å and all of the Ce1–Ce1 pairs at 4.16 Å", "energy_meV_per_magnetic_atom": -1.1}, {"order": "spins opposed in all of the Ce1–Ce2 pairs at 3.94 Å, all of the Ce2–Ce2 pairs at 3.97 Å, none of the Ce1–Ce2 pairs at 3.97 Å and all of the Ce1–Ce1 pairs at 4.16 Å", "energy_meV_per_magnetic_atom": -1.0}, {"order": "parallel spins", "energy_meV_per_magnetic_atom": 0}]}, "structure": {"cell": {"a": 4.156, "b": 13.166, "c": 7.608}, "sites": [["Ce", "2a", 0, 0, 0], ["Ce", "4d", 0, 0.2069, 0.375], ["Pt", "2a", 0, 0, 0.5884], ["Pt", "4e", 0.5, 0.1664, 0.0827], ["In", "2b", 0.5, 0, 0.3339], ["Sn", "4e", 0.5, 0.1248, 0.7062]], "relaxed_in": "r²SCAN", "starting_structure": "a calculated one from the Open Quantum Materials Database"}, "ground_state": {"method": "r²SCAN", "program": "dft", "energy_above_hull_meV_per_atom": 0}, "notes_on_the_results": {"notes": ["By their coarse meshes of k-points, the list's energies can be several meV off.", "The magnetic order is undecided, since the lowest states are too close to rank with confidence. One of them has a net moment of 2.9 μB per formula unit, and the values are for another. Spins are parallel out to 3.94 Å, and opposed in all of the Ce2–Ce2 pairs at 3.97 Å and in all of the Ce1–Ce2 pairs at 3.97 Å.", "This is the lowest state found from 11 collinear starts. The list's distances and energies, per Ce, are from rougher runs with fewer k-points, on the structure relaxed from parallel spins. With the full k-points, and relaxed only where that promised a gain, this state lies 0.7 meV per Ce below parallel spins. Relaxing this order promised next to no gain, so its structure is the one to which the parallel start relaxed. The list leaves out further states, from −1.0 up.", "Spin–orbit coupling takes the ground state's density of states at the Fermi level from 0.79 to 0.99 per eV per atom. So large a change may come from a sharp peak, and is then unreliable."]}}